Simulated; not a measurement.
{"formula": "PbInCrCl6", "space_group": "P312", "property": "band gap", "method": {"name": "HSE06, without phonons or spin–orbit coupling, but for the values that name the coupling", "program": "dft", "known_error": "In our tests on 44 magnetic insulators of 3d metals, HSE06 missed the measured gap, mostly an edge of absorption, by 0.7 eV on average, and was usually too wide."}, "notes": ["Whether the gap is direct is judged in the zone of the magnetic cell, which is twice as large as the crystal's primitive cell and folds its bands.", "That is with the moments along c, and is only an estimate, since a magnet's band edges may be other states in the two methods.", "The remaining notes are on the crystal's structure and ground state.", "r²SCAN+U+rVV10 can choose the wrong magnetic order, or give one to a crystal that really has none."], "values": {"band_gap_eV": 2.3, "gap_type": "indirect", "least_direct_gap_eV": 2.46, "band_gap_with_spin_orbit_eV": 2.3, "sizes_of_the_largest_moments_within_atomic_spheres_μB": {"Cr": 2.79}}, "structure": {"cell": {"a": 6.935, "c": 6.287}, "sites": [["Pb", "1a", 0, 0, 0], ["In", "1d", "1/3", "2/3", 0.5], ["Cr", "1e", "2/3", "1/3", 0], ["Cl", "6l", 0.3883, 0.0588, 0.7776]], "relaxed_in": "r²SCAN+U+rVV10 (U = 1 eV on Cr)", "starting_structure": "a calculated one from the Alexandria database"}, "ground_state": {"method": "r²SCAN+U+rVV10", "program": "dft", "energy_above_hull_meV_per_atom": 84, "band_gap_eV": 1.55, "band_gap_with_spin_orbit_eV": 1.54, "magnetic_order": "antiferromagnetic"}, "notes_on_the_results": {"notes": ["Spin–orbit coupling doesn't change the gap in r²SCAN+U+rVV10 on this structure, and so is taken not to change HSE06's."]}, "run_times": {"this_property": ["HSE06 single point with band energies (18 atoms, 18 k-points, bands at 7 k-points, spin-polarised): 2.8 min on 16 vCPUs (Intel Xeon)."]}}